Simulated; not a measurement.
{"series": "Guests making the same hops into vacancies of amorphous TaC, in which only the guest changes", "guest": "Y", "host": "amorphous TaC", "what": "One Y atom on a site of Ta, hopping into a vacancy of that site's element beside it. A real glass needn't diffuse by vacancies, which can close up, above all when it's warm.", "method": "Plane-wave PAW DFT in our DFT code, in neutral cells at the host's own lattice, with a Gaussian smearing of 0.1 eV and no vibrational terms. r²SCAN relaxed the atoms to about 0.025 eV/Å, and ran climbing-image elastic bands to 0.06, at the one k-point (¼, ¼, ¼) and without the program's default test that a top has only one unstable direction. Its energies are single points with a search for lower electronic states, on a shifted 2×2×2 mesh, with a smooth cutoff centred on 510 eV, and are extrapolated to no smearing. PBEsol and RPBE have the same structures, scaled to the host's volume in that functional, with no relaxation or search of their own, so a very low barrier can come out negative. They start from r²SCAN's state, or for a foreign guest from V to Ni afresh, with a moment on it.", "search": "The learned potential PET-MAD-S 1.6 tried 24 random vacancies, each with up to three of its nearest like atoms. 20 stayed open at both ends of a hop with a barrier, and each took its easiest such hop. r²SCAN ran 12 of them for the host's own atom, and these are among those that it confirmed. So they aren't a fair sample of all its sites, and probably favour that atom over a guest. A guest starts from that atom's band. The potential also relaxed three bowed paths for it, and r²SCAN ran the lowest that went another way, if that was about as low. Other neighbours' hops, and the vacancy's way back round the guest, weren't tried.", "definitions": "The substitution energy is that of exchanging a host atom for the guest, with both elements as reservoirs. It and the binding count from any lower state to which the host relaxed once its atom was put back (host_settled_by_eV). A vacancy's formation energy is against its own element too. The binding is positive where the guest makes the vacancy cheaper to form. The barrier is the path's top over its start. The activation over the host's own atom is the guest's barrier, less that atom's on the same hop and less the binding. An element's reference is its crystal, relaxed in each functional: hexagonal close-packed Y (μB an atom: 0.7 in r²SCAN, though the real metal is no magnet); body-centred cubic Ta. A rate is (kT/h) exp(−barrier/kT), with that prefactor assumed, for a guest that is already at the start. It ignores the hop back, and so is no rate of diffusion. Neighbours lie within 0.45 Å of the sum of the two covalent radii. Charges and volumes are Bader's, and are null where the program warned of unstable basins at or beside the guest, and for Be, whose charges proved erratic. Moments are Hirshfeld's, and in a host that is otherwise no magnet a small one on the cell alone may be an artefact. atoms_near lists those within 3.6 Å of the guest, by their x, y and z from it in Å. band is at the one k-point, and gives each image's distance of the guest from its start in Å, and its energy in eV. Of the other bands, an unfinished one was usually stopped as too high, so its top is no saddle, and one to no well ends under 0.05 eV below its top. band's_warnings are the program's own codes. estimated_change_at_a_relaxed_volume_eV comes from the pressures and the bulk modulus, and isn't included in any value.", "lab_check": "This sort of host hasn't been checked. In metallic glasses, changes between guests in the main method's mean activation over the host's own atom missed those in measured activation energies of diffusion by 105% of their size.", "known_errors": "Sites differ, and one guest's barriers in one host scatter by a median 60% of their mean. A missed path leaves a barrier too high. Twice as many bowed paths from another seed moved 48 barriers by a mean of 0.000 eV (0.0% of their mean size). Going from the one k-point to the mesh moved 1309 barriers of voids and vacancies by a mean of 0.05 eV (5% of their mean size), and a 3×3×3 mesh then moved 16 voids' barriers by a mean of 0.02 eV (1% of their mean size). VASP's r²SCAN, on the same structures, differed from 23 barriers by a mean of 0.005 eV (0.5% of their mean size). The test of a top's order left 13 voids' barriers unchanged, 12 of them in metallic glasses. Three more, in trial cells of nitrides, gave no comparison, as the repeat found a lower start. No larger cell was tried.", "the_host": {"cells": "3 periodic cells with no surface, chosen from four or five for a low energy and no strong Bragg peak, though so small a cell can be partly ordered or demixed. Learned potentials quenched them from the melt (NEP89, under 1 GPa, at about 800 K/ps; PET-MAD-S 1.6 at about 400 K/ps). The learned PET-MAD-S 1.6 annealed each briefly and kept whichever of 440 or more local disturbances, swaps of unlike atoms among them, lowered it, and r²SCAN relaxed it to about zero stress. Such a glass can still settle further, and a deposited film can be more porous, less pure or crystalline.", "atoms_in_a_cell": {"C": 56, "Ta": 56}, "in_r²SCAN_without_spin": {"density_g_cm3": 13.17, "one_cell's_rough_bulk_modulus_GPa": 240, "states_at_the_Fermi_level_per_eV_and_atom": 0.29, "mean_Bader_charges_e": {"C": -1.66, "Ta": 1.66}}}, "over_the_hops": {"on_Ta_sites": {"substitution_energy_eV": {"count": 4, "mean": {"r²SCAN": -0.03, "PBEsol": 0.06, "RPBE": 0.05}, "r²SCAN's_range": [-0.44, 0.17], "r²SCAN's_standard_error": 0.14, "methods'_agreement_beyond_0.05_eV": {"on_each_member's_sign": {"agree": 3, "disagree": 0, "too_close_to_tell": 1}, "on_each_pair's_order": {"agree": 3, "disagree": 0, "too_close_to_tell": 3}}}, "binding_to_the_vacancy_eV": {"count": 4, "mean": {"r²SCAN": 0.74, "PBEsol": 0.7, "RPBE": 0.67}, "r²SCAN's_range": [0.02, 1.14], "r²SCAN's_standard_error": 0.26, "methods'_agreement_beyond_0.05_eV": {"on_each_member's_sign": {"agree": 3, "disagree": 0, "too_close_to_tell": 1}, "on_each_pair's_order": {"agree": 5, "disagree": 0, "too_close_to_tell": 1}}}, "barrier_eV": {"count": 4, "mean": {"r²SCAN": 0.49, "PBEsol": 0.46, "RPBE": 0.48}, "r²SCAN's_range": [0.19, 1.09], "r²SCAN's_standard_error": 0.2, "methods'_agreement_beyond_0.05_eV": {"on_each_member's_sign": {"agree": 4, "disagree": 0}, "on_each_pair's_order": {"agree": 5, "disagree": 1}}}, "activation_over_the_host's_own_atom_eV": {"count": 4, "mean": {"r²SCAN": -1.67, "PBEsol": -1.73, "RPBE": -1.58}, "r²SCAN's_range": [-2.2, -1.31], "r²SCAN's_standard_error": 0.21, "methods'_agreement_beyond_0.05_eV": {"on_each_member's_sign": {"agree": 4, "disagree": 0}, "on_each_pair's_order": {"agree": 5, "disagree": 0, "too_close_to_tell": 1}}}}}, "hops": [{"hop": 1, "cell": 1, "between_sites_of": "Ta", "doubts": ["Some of these results are doubtful; see the notes after them."], "barrier_eV": {"r²SCAN": 0.3, "PBEsol": 0.36, "RPBE": 0.32}, "end_over_start_eV": {"r²SCAN": 0.25, "PBEsol": 0.36, "RPBE": 0.3}, "substitution_energy_eV": {"r²SCAN": 0.17, "PBEsol": 0.2, "RPBE": 0.2}, "binding_to_the_vacancy_eV": {"r²SCAN": 1.14, "PBEsol": 1.12, "RPBE": 1.02}, "activation_over_the_host's_own_atom_eV": {"r²SCAN": -1.79, "PBEsol": -1.81, "RPBE": -1.69}, "barrier_of_the_host's_own_atom_eV": {"r²SCAN": 0.95, "PBEsol": 1.05, "RPBE": 0.99}, "log10_of_the_hop's_rate_per_s": {"100 °C": {"r²SCAN": 8.9, "PBEsol": 8.0, "RPBE": 8.5, "spread": 0.9}, "400 °C": {"r²SCAN": 10.9, "PBEsol": 10.4, "RPBE": 10.7, "spread": 0.5}}, "in_r²SCAN": {"with_no_vacancy": {"distance_from_the_site_Å": 0.2, "neighbours": {"C": {"count": 5, "shortest_Å": 2.35, "mean_Å": 2.48}, "Ta": {"count": 14, "shortest_Å": 2.94, "mean_Å": 3.43}}, "charge_e": 1.62, "volume_Å³": 13.4, "moment_μB": 0.0}, "at_the_start": {"neighbours": {"C": {"count": 4, "shortest_Å": 2.18, "mean_Å": 2.46}, "Ta": {"count": 13, "shortest_Å": 3.17, "mean_Å": 3.49}}, "charge_e": 1.75, "volume_Å³": 14.6, "moment_μB": 0.0, "atoms_near": "C -1.19 0.05 1.83; C 1.00 2.03 -0.88; C -1.52 -1.40 -1.54; C 1.63 -1.00 1.86; Ta 0.12 -2.27 -2.22; C 2.95 0.01 -1.31; Ta 0.39 3.11 0.88; C -2.34 1.55 -1.67; Ta 1.52 1.00 -2.72; Ta -0.09 -1.14 3.12; Ta 1.23 -2.94 0.99; Ta 3.31 -0.96 0.57; Ta -1.57 0.08 -3.16; Ta 3.07 1.77 0.15; Ta -0.79 2.96 -1.80; Ta -1.08 1.75 2.90"}, "at_the_top": {"neighbours": {"C": {"count": 5, "shortest_Å": 2.16, "mean_Å": 2.51}, "Ta": {"count": 9, "shortest_Å": 3.15, "mean_Å": 3.42}}, "charge_e": 1.85, "volume_Å³": 14.6, "moment_μB": 0.0, "atoms_near": "C -0.21 -0.34 2.12; C -0.63 -1.81 -1.43; C -1.37 1.26 -1.60; C 1.89 1.61 -0.68; C -2.36 0.30 -1.76; C -0.80 2.60 1.53; Ta -0.62 -0.31 -3.07; Ta 0.18 2.70 -1.67; Ta 1.36 2.77 1.05; C -3.18 0.15 1.05; C -0.64 3.33 0.31; Ta -0.11 1.38 3.13; Ta 1.09 -2.61 -1.99; Ta -2.14 -0.82 2.63; Ta 2.47 0.57 -2.48; Ta -1.27 -3.33 -0.05"}, "moving_most_across_the_top": "the guest", "at_the_end": {"neighbours": {"C": {"count": 7, "shortest_Å": 2.19, "mean_Å": 2.56}, "Ta": {"count": 11, "shortest_Å": 3.16, "mean_Å": 3.52}}, "charge_e": 1.87, "volume_Å³": 13.7, "moment_μB": 0.0}, "jump_Å": 1.75, "neighbours_left_behind": 6, "other_atoms_that_moved_over_1_Å": [], "band": [[0.0, 0.0], [0.3, 0.09], [0.8, 0.3], [1.1, 0.33], [1.2, 0.32], [1.5, 0.28], [1.8, 0.25]], "moved_with_spin": false, "rise_in_the_cell's_pressure_from_start_to_top_GPa": 0.46, "estimated_change_at_a_relaxed_volume_eV": {"barrier": -0.02}}, "notes_on_the_results": {"doubts": ["The end lies under 0.05 eV below the top, on the band or in the single points, so the guest may fall straight back."]}}, {"hop": 2, "cell": 2, "between_sites_of": "Ta", "barrier_eV": {"r²SCAN": 0.19, "PBEsol": 0.17, "RPBE": 0.23}, "end_over_start_eV": {"r²SCAN": 0.01, "PBEsol": 0.15, "RPBE": 0.07}, "substitution_energy_eV": {"r²SCAN": 0.1, "PBEsol": 0.23, "RPBE": 0.22}, "binding_to_the_vacancy_eV": {"r²SCAN": 0.02, "PBEsol": 0.05, "RPBE": 0.07}, "activation_over_the_host's_own_atom_eV": {"r²SCAN": -1.31, "PBEsol": -1.36, "RPBE": -1.26}, "barrier_of_the_host's_own_atom_eV": {"r²SCAN": 1.48, "PBEsol": 1.48, "RPBE": 1.42}, "vacancy's_formation_energy_with_no_guest_eV": {"r²SCAN": 2.58, "PBEsol": 2.63, "RPBE": 2.32}, "log10_of_the_hop's_rate_per_s": {"100 °C": {"r²SCAN": 10.3, "PBEsol": 10.6, "RPBE": 9.8, "spread": 0.8}, "400 °C": {"r²SCAN": 11.7, "PBEsol": 11.9, "RPBE": 11.4, "spread": 0.5}}, "in_r²SCAN": {"with_no_vacancy": {"distance_from_the_site_Å": 0.4, "neighbours": {"C": {"count": 7, "shortest_Å": 2.31, "mean_Å": 2.53}, "Ta": {"count": 11, "shortest_Å": 2.91, "mean_Å": 3.24}}, "charge_e": 1.66, "volume_Å³": 12.5, "moment_μB": 0.0}, "at_the_start": {"neighbours": {"C": {"count": 7, "shortest_Å": 2.28, "mean_Å": 2.58}, "Ta": {"count": 10, "shortest_Å": 3.04, "mean_Å": 3.26}}, "charge_e": 1.72, "volume_Å³": 12.8, "moment_μB": 0.0, "atoms_near": "C -1.05 2.01 0.25; C -0.80 -2.30 -0.33; C 1.94 1.09 1.07; C 1.17 0.55 -2.12; C 0.42 -0.88 2.28; C -1.81 -0.30 -2.19; Ta -1.02 -2.26 1.76; Ta -0.27 -1.87 -2.41; C 0.62 1.83 -2.39; Ta 0.50 2.51 1.73; Ta 2.54 -0.91 1.57; Ta -2.61 1.44 -1.13; Ta 2.33 2.02 -0.86; Ta -2.88 -1.41 -0.55; C -2.68 -1.02 1.57; Ta 1.29 -3.06 -0.08; Ta 2.79 -0.73 -1.97"}, "at_the_top": {"neighbours": {"C": {"count": 7, "shortest_Å": 2.42, "mean_Å": 2.57}, "Ta": {"count": 10, "shortest_Å": 2.91, "mean_Å": 3.38}}, "charge_e": 1.82, "volume_Å³": 13.4, "moment_μB": 0.0, "atoms_near": "C -0.34 1.95 -1.40; C -0.30 1.87 1.52; C -2.11 -1.23 0.07; C 1.25 -2.07 0.46; C -0.39 0.11 2.55; C 2.43 0.98 -0.27; Ta -0.73 -2.82 0.02; Ta 1.24 2.65 0.20; C -0.27 -2.33 -1.94; Ta -1.73 2.82 0.02; Ta 3.18 -0.95 0.05; Ta 1.39 -1.28 2.78; Ta -2.30 -1.46 -2.12; Ta -3.55 0.27 0.19; Ta -2.14 1.34 2.54; Ta -1.96 1.41 -2.66"}, "moving_most_across_the_top": "C, 2.6 Å from the guest", "at_the_end": {"neighbours": {"C": {"count": 6, "shortest_Å": 2.44, "mean_Å": 2.5}, "Ta": {"count": 10, "shortest_Å": 2.92, "mean_Å": 3.39}}, "charge_e": 1.82, "volume_Å³": 13.4, "moment_μB": 0.0}, "jump_Å": 1.72, "neighbours_left_behind": 8, "other_atoms_that_moved_over_1_Å": ["C 1.2"], "band": [[0.0, 0.0], [0.0, 0.06], [0.1, 0.01], [0.2, 0.22], [0.5, -0.04], [1.0, -0.14], [1.4, -0.25], [1.6, 0.24], [1.7, 0.07]], "band's_warnings": ["neb_end_point"], "moved_with_spin": false, "rise_in_the_cell's_pressure_from_start_to_top_GPa": 0.24, "estimated_change_at_a_relaxed_volume_eV": {"barrier": 0.0}}, "notes_on_the_results": {"doubts": ["At the end, a host atom lies over 1 Å from its place in the hop of the host's own atom."]}}, {"hop": 3, "cell": 2, "between_sites_of": "Ta", "barrier_eV": {"r²SCAN": 0.38, "PBEsol": 0.27, "RPBE": 0.3}, "end_over_start_eV": {"r²SCAN": 0.2, "PBEsol": 0.05, "RPBE": 0.08}, "substitution_energy_eV": {"r²SCAN": 0.03, "PBEsol": 0.22, "RPBE": 0.16}, "binding_to_the_vacancy_eV": {"r²SCAN": 1.08, "PBEsol": 1.03, "RPBE": 0.99}, "activation_over_the_host's_own_atom_eV": {"r²SCAN": -2.2, "PBEsol": -2.23, "RPBE": -2.1}, "barrier_of_the_host's_own_atom_eV": {"r²SCAN": 1.49, "PBEsol": 1.47, "RPBE": 1.4}, "vacancy's_formation_energy_with_no_guest_eV": {"PBEsol": 3.8, "RPBE": 3.34}, "log10_of_the_hop's_rate_per_s": {"100 °C": {"r²SCAN": 7.8, "PBEsol": 9.3, "RPBE": 8.9, "spread": 1.5}, "400 °C": {"r²SCAN": 10.3, "PBEsol": 11.1, "RPBE": 10.9, "spread": 0.8}}, "in_r²SCAN": {"with_no_vacancy": {"distance_from_the_site_Å": 0.3, "neighbours": {"C": {"count": 6, "shortest_Å": 2.38, "mean_Å": 2.45}, "Ta": {"count": 12, "shortest_Å": 2.9, "mean_Å": 3.38}}, "charge_e": 1.75, "volume_Å³": 12.5, "moment_μB": 0.0}, "at_the_start": {"neighbours": {"C": {"count": 7, "shortest_Å": 2.27, "mean_Å": 2.6}, "Ta": {"count": 10, "shortest_Å": 3.09, "mean_Å": 3.45}}, "charge_e": 1.9, "volume_Å³": 13.7, "moment_μB": 0.0, "atoms_near": "C 1.20 -1.88 0.39; C -1.01 1.27 -1.82; C -1.59 -1.36 1.43; C -1.75 1.41 1.21; C 1.02 1.08 2.24; C -1.07 -2.06 -1.51; C 2.26 1.35 -1.36; Ta 0.57 2.63 -1.53; Ta -2.39 -0.47 -2.08; Ta -1.25 0.22 2.98; C 1.58 0.04 2.94; Ta -3.35 0.10 0.59; Ta 0.57 -3.31 -0.80; Ta -0.13 2.94 1.86; Ta 0.29 -2.69 2.19; Ta -2.32 2.55 -0.61"}, "at_the_top": {"neighbours": {"C": {"count": 6, "shortest_Å": 2.19, "mean_Å": 2.62}, "Ta": {"count": 10, "shortest_Å": 3.07, "mean_Å": 3.6}}, "charge_e": 1.9, "volume_Å³": 14.8, "moment_μB": 0.0, "atoms_near": "C -0.08 -2.18 0.23; C 1.15 1.31 -1.50; C 0.21 1.11 2.12; C 0.42 -0.18 2.74; C 2.75 -0.96 0.70; C -2.13 1.03 -1.89; Ta -0.65 2.47 -1.70; Ta -1.84 -0.03 2.69; C -2.86 1.17 1.16; Ta 1.79 -2.86 0.50; Ta 1.52 2.86 1.40"}, "moving_most_across_the_top": "the guest", "at_the_end": {"neighbours": {"C": {"count": 5, "shortest_Å": 2.21, "mean_Å": 2.38}, "Ta": {"count": 11, "shortest_Å": 3.16, "mean_Å": 3.55}}, "charge_e": 1.84, "volume_Å³": 14.6, "moment_μB": 0.0}, "jump_Å": 1.82, "neighbours_left_behind": 9, "other_atoms_that_moved_over_1_Å": [], "band": [[0.0, 0.0], [0.1, 0.03], [0.2, 0.16], [0.3, 0.34], [0.3, 0.3], [0.4, 0.13], [0.7, 0.16], [1.0, 0.3], [1.2, 0.36], [1.5, 0.3], [1.8, 0.21]], "moved_with_spin": false, "rise_in_the_cell's_pressure_from_start_to_top_GPa": 0.26, "estimated_change_at_a_relaxed_volume_eV": {"barrier": -0.01}}}, {"hop": 4, "cell": 3, "between_sites_of": "Ta", "barrier_eV": {"r²SCAN": 1.09, "PBEsol": 1.03, "RPBE": 1.06}, "end_over_start_eV": {"r²SCAN": -0.79, "PBEsol": -0.81, "RPBE": -0.71}, "substitution_energy_eV": {"r²SCAN": -0.44, "PBEsol": -0.43, "RPBE": -0.39}, "binding_to_the_vacancy_eV": {"r²SCAN": 0.7, "PBEsol": 0.59, "RPBE": 0.61}, "activation_over_the_host's_own_atom_eV": {"r²SCAN": -1.37, "PBEsol": -1.52, "RPBE": -1.26}, "barrier_of_the_host's_own_atom_eV": {"r²SCAN": 1.77, "PBEsol": 1.96, "RPBE": 1.72}, "vacancy's_formation_energy_with_no_guest_eV": {"r²SCAN": 3.44, "PBEsol": 4.07, "RPBE": 3.24}, "log10_of_the_hop's_rate_per_s": {"100 °C": {"r²SCAN": -1.8, "PBEsol": -1.0, "RPBE": -1.4, "spread": 0.8}, "400 °C": {"r²SCAN": 5.0, "PBEsol": 5.4, "RPBE": 5.2, "spread": 0.4}}, "in_r²SCAN": {"with_no_vacancy": {"distance_from_the_site_Å": 0.2, "neighbours": {"C": {"count": 5, "shortest_Å": 2.4, "mean_Å": 2.5}, "Ta": {"count": 13, "mean_Å": 3.34}}, "charge_e": 1.65, "volume_Å³": 13.6, "moment_μB": 0.0}, "at_the_start": {"neighbours": {"C": {"count": 5, "shortest_Å": 2.41, "mean_Å": 2.57}, "Ta": {"count": 12, "shortest_Å": 3.22, "mean_Å": 3.4}}, "charge_e": 1.71, "volume_Å³": 14.4, "moment_μB": 0.0, "atoms_near": "C -2.24 -0.27 0.86; C 1.87 1.24 1.12; C 0.32 -1.47 -2.03; C 1.06 1.44 -1.92; C -1.31 2.39 0.49; Ta -2.94 1.19 -0.54; Ta -1.11 -0.25 -3.03; Ta 2.09 -0.33 -2.45; Ta 1.16 0.53 2.98; Ta 1.18 -2.41 1.91; Ta -1.73 -1.14 2.59; Ta -0.34 3.02 -1.47; Ta 2.42 2.29 -0.66; C 0.24 1.45 -3.10; Ta 0.55 3.07 1.49; Ta 1.49 -3.03 -1.13"}, "at_the_top": {"neighbours": {"C": {"count": 4, "shortest_Å": 2.37, "mean_Å": 2.63}, "Ta": {"count": 10, "shortest_Å": 3.03, "mean_Å": 3.49}}, "charge_e": 1.74, "volume_Å³": 15.9, "moment_μB": 0.0, "atoms_near": "C 1.13 -0.62 -1.99; C -2.08 0.52 1.12; C 0.87 -2.66 0.49; C -2.13 0.41 -1.94; Ta -1.12 -0.27 2.81; Ta -0.31 0.63 -2.99; Ta -2.31 2.13 -0.33; Ta 1.91 -1.56 2.09; C -0.53 3.15 0.58; Ta 2.26 -2.16 -1.00; C 1.85 2.38 -1.79"}, "moving_most_across_the_top": "the guest", "at_the_end": {"neighbours": {"C": {"count": 6, "shortest_Å": 2.33, "mean_Å": 2.51}, "Ta": {"count": 12, "shortest_Å": 3.12, "mean_Å": 3.39}}, "charge_e": 1.8, "volume_Å³": 13.3, "moment_μB": 0.0}, "jump_Å": 2.64, "neighbours_left_behind": 10, "other_atoms_that_moved_over_1_Å": [], "band": [[0.0, 0.0], [0.5, 0.51], [1.2, 1.05], [1.8, 0.56], [2.4, -0.39], [2.6, -0.77], [2.6, -0.84], [2.6, -0.8]], "band's_warnings": ["neb_end_point"], "moved_with_spin": false, "rise_in_the_cell's_pressure_from_start_to_top_GPa": -0.04, "estimated_change_at_a_relaxed_volume_eV": {"barrier": 0.0}}}], "run_times": ["r²SCAN relaxations and elastic bands in our DFT code, for a hop into a vacancy, 4 runs (111 atoms): 25 to 54 s each on one H200.", "searches for lower electronic states, and single points in r²SCAN, PBEsol and RPBE, in our DFT code, 6 runs (111 to 112 atoms): 33 to 118 s each on one H200.", "a search for paths on the learned potential PET-MAD-S 1.6, 4 runs (111 atoms): 321 to 780 s each on 4 vCPUs (AMD EPYC).", "r²SCAN relaxations and elastic bands in our DFT code, for a hop into a vacancy, 4 runs (111 atoms): 36 to 93 s each on one H100.", "searches for lower electronic states, and single points in r²SCAN, PBEsol and RPBE, in our DFT code, 9 runs (111 to 112 atoms): 33 to 99 s each on one H100.", "r²SCAN relaxations in our DFT code, of a guest on the host's site, 4 runs (112 atoms): 234 to 1,427 s each on 8 vCPUs (AMD EPYC 9755, Intel Xeon).", "r²SCAN relaxation of an element's crystal in our DFT code, 2 runs (1 to 2 atoms): 11 to 22 s each on 8 vCPUs (AMD EPYC).", "PBEsol relaxation of an element's crystal in our DFT code, 2 runs (1 to 2 atoms): 8 to 14 s each on 8 vCPUs (AMD EPYC).", "RPBE relaxation of an element's crystal in our DFT code, 2 runs (1 to 2 atoms): 9 to 13 s each on 8 vCPUs (AMD EPYC)."]}